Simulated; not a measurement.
{"formula": "LiInSe2", "space_group": "R-3m", "property": "band gap under pressure", "method": {"name": "r²SCAN, from cells of slightly less and more volume with the shape and atoms relaxed, at 0 K", "program": "dft", "known_error": "In our tests of r²SCAN on nine mostly stiff crystals without moments, the gap's dE/d ln V was on average 1.0 eV from the measured one and its dE/dP 7 meV per GPa, though a soft crystal's error per GPa can be many times that."}, "notes": ["The remaining notes are on the crystal's structure and ground state.", "A real form can lie above another if it is made at high pressure or temperature. DFT can also misrank two forms, as r²SCAN puts rutile above anatase, and hcp Co above bcc.", "The gap in r²SCAN is typically 20 to 30% too narrow, by our tests."], "caution": "Some of these results are doubtful; see the notes after them.", "values": {"gap_slope_with_pressure_meV_per_GPa": -7.6, "gap_slope_with_log_volume_eV": 0.33, "least_direct_gap_slope_with_log_volume_eV": 0.12, "hydrostatic_bulk_modulus_GPa": 43.8}, "structure": {"cell": {"a": 3.927, "c": 19.51}, "sites": [["Li", "3a", 0, 0, 0], ["In", "3b", 0, 0, 0.5], ["Se", "6c", 0, 0, 0.2477]], "relaxed_in": "r²SCAN", "starting_structure": "a calculated one from the Materials Project"}, "ground_state": {"method": "r²SCAN", "program": "dft", "energy_above_hull_meV_per_atom": 65, "band_gap_eV": 1.28, "magnetic_order": "none"}, "notes_on_the_results": {"notes": ["With 2% less and more volume (steps of 0.02 in ln V), and the shape and atoms relaxed, the pressure changes by +0.92 and −0.84 GPa, which is a bulk modulus of 43.8 GPa. Each 1% of volume changes a by 0.26% and c by 0.49%.", "The r²SCAN gap changes by −7 meV when squeezed and by +7 meV when stretched, so dE/d ln V is 0.33 eV and dE/dP is −7.6 meV per GPa.", "The least direct gap changes by −3 meV when squeezed and by +2 meV when stretched, so its dE/d ln V is 0.12 eV and its dE/dP is −2.7 meV per GPa.", "A slope of under 1 eV in the volume is within the method's error, so even its sign is unsure.", "The remaining notes are on the crystal's structure and ground state.", "The crystal lies 65 meV per atom above another structure of this formula, one from the Materials Project in space group I-42d."]}, "run_times": {"this_property": ["r²SCAN relaxation in a fixed cell, 5 runs (4 atoms, 500 k-points): from 7 s (1 step) to 15 s (3 steps) on 4 vCPUs (Intel Xeon), summing to 58 s.", "r²SCAN single point with band energies, 3 runs (4 atoms, 108 k-points): from 5 s (bands at 37 k-points) to 5 s (bands at 48 k-points) on 4 vCPUs (Intel Xeon), summing to 15 s.", "Together these used 4.9 vCPU-minutes."]}}